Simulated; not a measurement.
{"formula": "NiPd2Pt5", "space_group": "I4/mmm", "property": "relaxed structure and formation energy", "method": {"name": "r²SCAN", "program": "dft", "known_error": "On magnetic metals in our tests, it missed measured formation enthalpies by 0.08 eV per atom and volumes by 2% on average. Its competing phases and elements may have used any of our builds. Put on one zero, their energies agreed within 0.13 meV per atom in nine of ten, but about one magnetic run in fifty ended in another state."}, "notes": ["A learned potential took the relaxation's first steps, and DFT finished it. No distortion of lower symmetry was looked for, except any that an order of spins or orbitals brings, so the crystal may be unstable against one.", "The values with spin–orbit coupling rest on a further run, with no atom moved and the spins started along c. All the others leave it out.", "The hull is built from a list of measured and predicted phases of these elements, in the same method. Most of those were relaxed by a learned potential and then loosely by DFT, which in a few left the potential's cell as it was.", "In our tests the cohesive energies of 22 transition metals missed by 0.4 eV per atom on average, and a compound carries its elements' errors in proportion.", "The states at the Fermi level are averaged over about 0.1 eV.", "A label such as Pt1 counts that element's sites, in the structure's order.", "The formation energy is relative to ferromagnetic fcc Ni, fcc Pd (ferromagnetic in r²SCAN, unlike the real metal; the moments lower that metal by about 10 meV per Pd atom) and fcc Pt.", "Our list of phases has no other structure of this formula, so none was compared.", "r²SCAN can give a metal moments that are too large, or that the real one lacks, and can choose the wrong order."], "caution": "Some of these results are doubtful; see the notes after them.", "structure": {"cell": {"a": 3.889, "c": 15.585}, "sites": [["Ni", "2a", 0, 0, 0], ["Pd", "4e", 0, 0, 0.2524], ["Pt", "2b", 0, 0, 0.5], ["Pt", "8g", 0, 0.5, 0.1207]], "relaxed_in": "r²SCAN", "before_relaxation": {"source": "a calculated one from the Alexandria database", "space_group": "I4/mmm", "cell": {"a": 3.914, "c": 15.775}, "sites": [["Ni", "2a", 0, 0, 0], ["Pd", "4e", 0, 0, 0.2517], ["Pt", "2b", 0, 0, 0.5], ["Pt", "8g", 0, 0.5, 0.1208]]}}, "values": {"formation_energy_eV_per_atom": -0.076, "energy_above_hull_meV_per_atom": 0, "cohesive_energy_eV_per_atom": 5.23, "band_gap_eV": 0.0, "states_at_fermi_level_per_eV_per_atom": 1.03, "unenhanced_sommerfeld_coefficient_mJ_per_K2_per_mol_of_atoms": 2.43, "density_g_per_cm3": 17.57, "volume_Å3_per_atom": 14.73, "magnetic_order": "ferromagnetic", "kind_of_order_is_decided_in_this_method": false, "net_moment_μB_per_formula_unit": 2.27, "formation_energy_with_spin_orbit_eV_per_atom": -0.068, "band_gap_with_spin_orbit_eV": 0.0, "states_at_fermi_level_with_spin_orbit_per_eV_per_atom": 1.09, "dimensions_of_bonding": 3, "is_polar": false, "nearest_neighbours_Å": {"Ni–Pt": 2.71, "Pt–Pt": 2.71, "Pd–Pd": 2.75}, "neighbours": {"Ni": "12 Pt (8 at 2.71 and 4 at 2.75 Å) [cuboctahedron]", "Pd": "4 Pd at 2.75 Å and 8 Pt (4 at 2.77 and 4 at 2.83 Å) [cuboctahedron]", "Pt1": "8 Pt at 2.71 Å and 4 Ni at 2.75 Å [cuboctahedron]", "Pt2": "2 Ni at 2.71 Å, 6 Pt (2 at 2.71 and 4 at 2.75 Å) and 4 Pd (2 at 2.77 and 2 at 2.83 Å) [cuboctahedron]"}, "shortest_distances_of_other_pairs_Å": {"Ni–Ni": 3.89, "Ni–Pd": 3.93}, "lowest_mixture_of_other_formulas": [{"formula": "PdPt3", "space_group": "Cmmm", "share_of_atoms": 0.5, "formation_energy_eV_per_atom": -0.03, "structure_is_from": "Alexandria"}, {"formula": "NiPdPt2", "space_group": "P4/mmm", "share_of_atoms": 0.5, "formation_energy_eV_per_atom": -0.12, "structure_is_from": "Alexandria"}], "energy_above_that_mixture_meV_per_atom": -1}, "notes_on_the_results": {"notes": ["Opposed spins lay about as low or lower in the rougher runs, and that order may not have been relaxed in the structure by which parallel spins then gained, so the kind of order isn't decided.", "A distortion to a lower symmetry strains the crystal by up to 0.3% and shifts atoms by up to 0.02 Å, which is averaged out in the structure that is given."]}, "run_times": {"relaxation_and_ground_state": ["The learned potential PET-OMat, first guess at the structure, which DFT may not use (8 atoms): 11 s on 4 vCPUs (AMD EPYC).", "r²SCAN single point, 6 runs (spin-polarised): from 23 s (8 atoms, 64 k-points) to 55 s (8 atoms, 800 k-points) on 4 vCPUs (AMD EPYC), summing to 3.5 min.", "r²SCAN single point (16 atoms, 200 k-points, spin-polarised, light settings): 14 s on 16 vCPUs (AMD EPYC).", "r²SCAN relaxation (8 atoms, 400 k-points, spin-polarised, 6 steps): 63 s on 16 vCPUs (AMD EPYC).", "r²SCAN single point (8 atoms, 400 k-points, light settings): 6 s on 4 vCPUs (AMD EPYC).", "r²SCAN single point, 5 runs (spin-polarised): from 25 s (16 atoms, 288 k-points, light settings) to 70 s (16 atoms, 450 k-points) on 16 vCPUs (AMD EPYC), summing to 3.4 min.", "r²SCAN relaxation, 2 runs (16 atoms, spin-polarised, 5 steps): 49 s (160 k-points) and 85 s (450 k-points) on 16 vCPUs (AMD EPYC).", "r²SCAN single point with band energies (8 atoms, 756 k-points, bands at 477 k-points, spin-polarised): 46 s on 16 vCPUs (AMD EPYC).", "r²SCAN single point with density of states (8 atoms, 196 k-points, 1,568-point k-mesh for the density of states, spin-polarised): 21 s on 16 vCPUs (AMD EPYC).", "r²SCAN+SOC single point with density of states (8 atoms, 196 k-points, 1,568-point k-mesh for the density of states): 71 s on 16 vCPUs (AMD EPYC).", "Together these used 2.7 vCPU-hours."]}}